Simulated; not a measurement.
{"formula": "C4H12Cl2CoN20", "space_group": "P4nc", "property": "electric field gradients and quadrupole couplings", "method": {"name": "r²SCAN+rVV10", "program": "dft", "known_error": "In our tests on 74 crystals, none a known magnet or with a U, 83 quadrupole couplings lay typically 10% from the measured ones, but small ones can be far off, and in four salts with nearly degenerate d orbitals Fe's Mössbauer splittings were mostly 1.6 to 3 times too large."}, "notes": ["The gradients are for atoms at rest. Vzz is the tensor's principal value of largest size. A coupling is the size of eQVzz/h, for the isotope's tabulated quadrupole moment Q (Stone, IAEA, INDC(NDS)-0833, 2021). A site's number counts its element's sites in the structure's order.", "The gradients are those of the magnetic state, whose order, uneven filling of the orbitals or slight distortion can give a site a gradient or an asymmetry that the structure's symmetry forbids. Where it makes a site's atoms differ, the largest is given. An NQR line leaves out the hyperfine field of that order, which would split it.", "Our tests had no ²H, and no ¹⁴N in a molecule. Where water or a CH₃, NH₃ or NH₄ group turns, a measured coupling is an average, and can be far smaller.", "The remaining notes are on the crystal's structure and ground state.", "Without a U, the gap in r²SCAN+rVV10 of a compound with moments on an open d shell can be several times too narrow.", "r²SCAN+rVV10 can choose the wrong magnetic order, or give one to a crystal that really has none."], "caution": "Some of these results are doubtful; see the notes after them.", "values": {"sites": {"Co": {"Vzz_1e21_V_per_m2": -4.6, "asymmetry": 0.0, "isotope": "59Co", "quadrupole_coupling_size_MHz": 46.7, "highest_NQR_line_MHz": 10.0}, "C": {"Vzz_1e21_V_per_m2": 1.22, "asymmetry": 0.95}, "N1": {"Vzz_1e21_V_per_m2": -8.96, "asymmetry": 0.58, "isotope": "14N", "quadrupole_coupling_size_MHz": 4.43, "highest_NQR_line_MHz": 3.96}, "N2": {"Vzz_1e21_V_per_m2": -8.55, "asymmetry": 0.81, "isotope": "14N", "quadrupole_coupling_size_MHz": 4.23, "highest_NQR_line_MHz": 4.02}, "N3": {"Vzz_1e21_V_per_m2": 6.91, "asymmetry": 0.05, "isotope": "14N", "quadrupole_coupling_size_MHz": 3.42, "highest_NQR_line_MHz": 2.6}, "N4": {"Vzz_1e21_V_per_m2": -6.91, "asymmetry": 0.73, "isotope": "14N", "quadrupole_coupling_size_MHz": 3.42, "highest_NQR_line_MHz": 3.18}, "N5": {"Vzz_1e21_V_per_m2": -8.96, "asymmetry": 0.4, "isotope": "14N", "quadrupole_coupling_size_MHz": 4.43, "highest_NQR_line_MHz": 3.76}, "H1": {"Vzz_1e21_V_per_m2": 3.51, "asymmetry": 0.17, "isotope": "2H", "quadrupole_coupling_size_MHz": 0.243, "highest_NQR_line_MHz": 0.192}, "H2": {"Vzz_1e21_V_per_m2": 3.01, "asymmetry": 0.18, "isotope": "2H", "quadrupole_coupling_size_MHz": 0.208, "highest_NQR_line_MHz": 0.166}, "H3": {"Vzz_1e21_V_per_m2": 3.34, "asymmetry": 0.18, "isotope": "2H", "quadrupole_coupling_size_MHz": 0.231, "highest_NQR_line_MHz": 0.183}, "Cl1": {"Vzz_1e21_V_per_m2": 5.18, "asymmetry": 0.0, "Vzz_axis": "along c (towards a neighbouring Co)", "isotope": "35Cl", "quadrupole_coupling_size_MHz": 10.2, "highest_NQR_line_MHz": 5.11}, "Cl2": {"Vzz_1e21_V_per_m2": 3.04, "asymmetry": 0.0, "Vzz_axis": "along c", "isotope": "35Cl", "quadrupole_coupling_size_MHz": 6.0, "highest_NQR_line_MHz": 3.0}}}, "structure": {"cell": {"a": 9.345, "c": 8.552}, "sites": [["Co", "2a", 0, 0, -0.0047], ["C", "8c", 0.2194, 0.2246, 0.0652], ["N", "8c", 0.0638, 0.2857, 0.8885], ["N", "8c", 0.1087, 0.3502, 0.3996], ["N", "8c", 0.1024, 0.179, 0.9884], ["N", "8c", 0.144, 0.253, 0.5094], ["N", "8c", 0.1547, 0.7023, 0.1705], ["H", "8c", 0.0671, 0.7451, 0.2219], ["H", "8c", 0.0779, 0.1702, 0.5398], ["H", "8c", 0.1205, 0.7034, 0.7279], ["Cl", "2a", 0, 0, 0.2906], ["Cl", "2a", 0, 0, 0.6884]], "relaxed_in": "r²SCAN+rVV10", "starting_structure": "a measured one from the Crystallography Open Database"}, "ground_state": {"method": "r²SCAN+rVV10", "program": "dft", "energy_above_hull_meV_per_atom": 201, "magnetic_order": "antiferromagnetic"}, "notes_on_the_results": {"notes": ["By Löwdin's projections, Cl1's p orbital along the axis of Vzz holds 1.85 electrons, and the two across it 1.93 each on average; Cl2's p orbital along the axis of Vzz holds 1.84 electrons, and the two across it 1.89 each on average. These counts move charge from anions to cations, so they compare only between sites with like neighbours, and to about 0.03 electron. In our tests an imbalance of under 0.2 electron followed the gradient poorly.", "Where the asymmetry is near 1, Vzz's sign and axis say little.", "The remaining notes are on the crystal's structure and ground state.", "Its volume ends 6% smaller than in the measured structure from which it began. The calculation leaves out thermal and zero-point expansion.", "An atom of Co has a shortest bond of 1.93 Å, against 2.13 in the starting structure. So it may have ended in a lower spin state than the real crystal's, and then the structure, moments and gap aren't the real one's."]}, "run_times": {"this_property": ["r²SCAN+rVV10 single point with electric field gradients (156 atoms, 32 k-points, spin-polarised): 15 min on 16 vCPUs (Intel Xeon).", "r²SCAN+rVV10 single point (156 atoms, 32 k-points, spin-polarised): 14 min on 16 vCPUs (Intel Xeon).", "Together these used 7.8 vCPU-hours."]}}